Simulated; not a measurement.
{"formula": "Sc3Sb2S", "space_group": "P-3m1", "property": "orbital make-up of the electronic states", "method": {"name": "r²SCAN, with Löwdin's projections of the states", "program": "our DFT code", "known_error": "In our tests on 61 crystals, our DFT code and VASP agreed within 0.05 eV on a centre and 1 point on a share nine times in ten, but another choice of orbitals often changes a share by 10 to 60% of itself, and typically moves a centre by 0.1 eV, or by 0.3 for an early metal's d and 0.7 for a metal's p."}, "notes": ["Our DFT code projects the states on free atoms' orbitals, made orthogonal by Löwdin's method, and our own script averages over energy, so counts and shares are approximate.", "A shell's centre is the mean energy of the middle 80% of its filled states, over all its element's atoms, and its marks are the means around their 10% and 90% points. Its count includes its share of the bonds, so a formally empty shell has one too.", "Energies are from the Fermi level, and states are counted down to −17 eV. A shell may have gaps between its marks, so its centre is a mean and needn't be a level. Weight in a distant band can pull a mark far out, and the centre too.", "Densities of states are of both spins, and are converged to about 5%, except beside narrow peaks and in dips. Those at the Fermi level are averaged over about 0.1 eV, so beside a steep edge they take in its tail.", "The rest of the states lies in shells that aren't named, such as most elements' outer s, or in no orbital, as between the atoms. Most metals' empty p shells aren't projected on, so their neighbours' counts and shares take in part of that weight.", "The d shell of Sc is wide enough to take in part of the neighbours' states, so its weight in the filled states and at the Fermi level can be too high.", "These states are calculated without spin–orbit coupling, which would split Sb 5p."], "structure": {"cell": {"a": 3.981, "c": 9.913}, "sites": [["Sc", "1a", 0, 0, 0], ["Sc", "2d", "1/3", "2/3", 0.3564], ["Sb", "2d", "1/3", "2/3", 0.8221], ["S", "1b", 0, 0, 0.5]], "relaxed_in": "r²SCAN", "starting_structure": "a calculated one from the Open Quantum Materials Database"}, "values": {"filled_shells": {"Sc 3d": {"electrons_per_atom": 1.9, "centre_eV": -2.77, "lower_mark_eV": -7.3, "upper_mark_eV": -0.5}, "Sb 5s": {"electrons_per_atom": 1.6, "centre_eV": -9.73, "lower_mark_eV": -10.5, "upper_mark_eV": -8.3}, "Sb 5p": {"electrons_per_atom": 4.0, "centre_eV": -2.82, "lower_mark_eV": -4.6, "upper_mark_eV": -1.4}, "S 3p": {"electrons_per_atom": 4.8, "centre_eV": -5.32, "lower_mark_eV": -6.2, "upper_mark_eV": -3.9}}, "states_at_the_fermi_level_per_eV_per_atom": 0.32, "mean_states_per_eV_per_atom_in_ranges_from_the_fermi_level": {"−1.5 to 0 eV": 0.26, "−0.3 to 0 eV": 0.29, "0 to 0.3 eV": 0.4, "0 to 1.5 eV": 0.83}, "shares_at_the_fermi_level_percent": {"Sc 3d": 80, "Sb 5p": 10, "S 3p": 2, "the rest": 7}, "states_at_the_fermi_level_per_eV_per_atom_of_its_element": {"Sc 3d": 0.51, "Sb 5s": 0.005, "Sb 5p": 0.094, "S 3p": 0.04}}, "ground_state": {"method": "r²SCAN", "program": "our DFT code", "energy_above_hull_meV_per_atom": 63, "magnetic_order": "none"}, "notes_on_the_results": {"notes": ["Within 1.5 eV of the Fermi level the density of states, per eV and atom and averaged over about 0.1 eV, is highest (1.79) at the upper end of that range. Within 1.5 eV of the Fermi level it is lowest (0.17) at −1.00 eV."]}, "run_times": {"this_property": ["Our DFT code, r²SCAN single point with density of states (6 atoms, 400 k-points, 2,527-point k-mesh for the density of states): 10 s on 16 vCPUs (AMD EPYC)."]}}